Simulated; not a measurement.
{"formula": "TlNpPuO6", "space_group": "C2/m", "property": "electric field gradients and quadrupole couplings", "method": {"name": "r²SCAN+U (U = 1 eV on Np and 1 eV on Pu)", "program": "dft", "known_error": "In our tests on 74 crystals, none a known magnet or with a U, 83 quadrupole couplings lay typically 10% from the measured ones, but small ones can be far off, and in four salts with nearly degenerate d orbitals Fe's Mössbauer splittings were mostly 1.6 to 3 times too large."}, "notes": ["The gradients are for atoms at rest. Vzz is the tensor's principal value of largest size. A coupling is the size of eQVzz/h, for the isotope's tabulated quadrupole moment Q (Stone, IAEA, INDC(NDS)-0833, 2021). A site's number counts its element's sites in the structure's order.", "Spin–orbit coupling is left out, which can move the gradients at and beside Tl, Np and Pu. In our tests it moved some heavy elements' by next to nothing, and Bi's in Bi₂Se₃ by over half.", "We haven't compared a gradient at Tl with measurement, so the known error doesn't cover it.", "The gradients are those of the magnetic state, whose order, uneven filling of the orbitals or slight distortion can give a site a gradient or an asymmetry that the structure's symmetry forbids. Where it makes a site's atoms differ, the largest is given. An NQR line leaves out the hyperfine field of that order, which would split it.", "The remaining notes are on the crystal's structure and ground state.", "The ground state's moments on neptunium and plutonium are the spins alone, without the orbital moments that spin–orbit coupling brings. The real moments on neptunium and plutonium, and their order, may be quite different, or they may vanish.", "With spin–orbit coupling a gap in r²SCAN+U is usually too narrow, so it needn't be nearer the real one than the gap without.", "r²SCAN+U can choose the wrong magnetic order, or give one to a crystal that really has none."], "caution": "The crystal's structure or ground state is in some doubt; see the notes after the results.", "values": {"sites": {"Tl": {"Vzz_1e21_V_per_m2": -21.6, "asymmetry": 0.21}, "Np1": {"Vzz_1e21_V_per_m2": null}, "Np2": {"Vzz_1e21_V_per_m2": null}, "Pu": {"Vzz_1e21_V_per_m2": null}, "O1": {"Vzz_1e21_V_per_m2": 4.44, "asymmetry": 0.23, "Vzz_axis": "towards a neighbouring Np", "isotope": "17O", "quadrupole_coupling_size_MHz": 2.75, "highest_NQR_line_MHz": 0.816}, "O2": {"Vzz_1e21_V_per_m2": -4.11, "asymmetry": 0.51, "Vzz_axis": "at 88° to its shortest bond (to Pu)", "isotope": "17O", "quadrupole_coupling_size_MHz": 2.54, "highest_NQR_line_MHz": 0.729}, "O3": {"Vzz_1e21_V_per_m2": 4.32, "asymmetry": 0.56, "Vzz_axis": "towards a neighbouring Np", "isotope": "17O", "quadrupole_coupling_size_MHz": 2.67, "highest_NQR_line_MHz": 0.761}, "O4": {"Vzz_1e21_V_per_m2": 3.97, "asymmetry": 0.63, "Vzz_axis": "towards a neighbouring Pu", "isotope": "17O", "quadrupole_coupling_size_MHz": 2.46, "highest_NQR_line_MHz": 0.692}}}, "structure": {"cell": {"a": 13.689, "b": 7.811, "c": 7.934, "beta": 125.04}, "sites": [["Tl", "4i", 0.4508, 0, 0.7158], ["Np", "2a", 0, 0, 0], ["Np", "2c", 0, 0, 0.5], ["Pu", "4e", 0.25, 0.25, 0], ["O", "4i", 0.0621, 0, 0.2843], ["O", "4i", 0.3232, 0, 0.0884], ["O", "8j", 0.1162, 0.1794, 0.6708], ["O", "8j", 0.1219, 0.2014, 0.0506]], "relaxed_in": "r²SCAN+U (U = 1 eV on Np and 1 eV on Pu)", "starting_structure": "a calculated one from the Alexandria database"}, "ground_state": {"method": "r²SCAN+U", "program": "dft", "energy_above_hull_meV_per_atom": 149, "magnetic_order": "ferrimagnetic"}, "notes_on_the_results": {"notes": ["In 10²¹ V/m², Vzz comes out as +41.4 (asymmetry 0.34) at Np1, +9.33 (asymmetry 0.33) at Np2 and −24.2 (asymmetry 0.26) at Pu. That isn't given as a value, since the f shell may be partly filled, and this calculation can't be relied on for which of its orbitals are filled.", "By Löwdin's projections, O1's p orbital along the axis of Vzz holds 1.44 electrons, and the two across it 1.60 each on average; O2's p orbital along the axis of Vzz holds 1.67 electrons, and the two across it 1.54 each on average; O3's p orbital along the axis of Vzz holds 1.46 electrons, and the two across it 1.61 each on average. These counts move charge from anions to cations, so they compare only between sites with like neighbours, and to about 0.03 electron. In our tests an imbalance of under 0.2 electron followed the gradient poorly.", "The remaining notes are on the crystal's structure and ground state.", "The crystal's relaxation began in space group Imma with 18 atoms in the primitive cell, and didn't keep that symmetry.", "The electrons with a U may settle in several states, and this is the lowest that a search found in this cell. An order of f orbitals can distort a crystal far more here than it really does."]}, "run_times": {"this_property": ["r²SCAN+U single point with electric field gradients (18 atoms, 120 k-points, spin-polarised): 1.8 min on 16 vCPUs (Intel Xeon).", "r²SCAN+U single point (18 atoms, 120 k-points, spin-polarised): 1.8 min on 16 vCPUs (Intel Xeon).", "Together these used 57 vCPU-minutes."]}}